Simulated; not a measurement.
{"formula": "Cs2RuBr5Cl", "space_group": "I4mm", "property": "Mössbauer parameters", "of": {"nucleus": "99Ru"}, "method": {"name": "r²SCAN+rVV10", "program": "dft", "known_error": "In our tests its isomer shifts missed 11 measured ones by 0.06 mm/s on average, of a range of 1.9."}, "notes": ["The parameters are for atoms at rest. Velocities are for the γ ray of 89.4 keV. The coupling is eQVzz, for the excited level's tabulated quadrupole moment Q of +231 mb (Stone, IAEA, INDC(NDS)-0833, 2021).", "The hyperfine field rests on the calculated magnetic order, leaves out its orbital and dipolar parts, which can be as large, and isn't given as a value. In our tests on two oxides, with parallel spins, it was 0.9 and 2.9 times the measured one.", "The isomer shift is against Ru metal, from the density at the nucleus by a straight line that is fitted to the measured shifts of 11 sites. Four of those are complex ions, which we calculated in salts of our own choice. We haven't compared this nucleus's calculated couplings with measured ones.", "The gradients are those of the magnetic state, whose order, uneven filling of the orbitals or slight distortion can give a site a gradient or an asymmetry that the structure's symmetry forbids.", "The gradient at Ru depends on how its open d shell is filled, which spin–orbit coupling, left out here, can change. In our tests on four salts of Fe with nearly degenerate d orbitals, the splittings were mostly 1.6 to 3 times too large.", "The remaining notes are on the crystal's structure and ground state.", "Without a U, the gap in r²SCAN+rVV10 of a compound with moments on an open d shell can be several times too narrow.", "r²SCAN+rVV10 can choose the wrong magnetic order, or give one to a crystal that really has none."], "caution": "The crystal's structure or ground state is in some doubt; see the notes after the results.", "values": {"sites": {"Ru": {"isomer_shift_mm_per_s": -0.46, "quadrupole_coupling_mm_per_s": 1.52, "Vzz_1e21_V_per_m2": 19.6, "asymmetry": 0, "Vzz_axis": "along c (along its bonds to Br and Cl)", "contact_hyperfine_field_T": null}}}, "structure": {"cell": {"a": 7.527, "c": 10.282}, "sites": [["Cs", "4b", 0, 0.5, 0], ["Ru", "2a", 0, 0, 0.2492], ["Br", "2a", 0, 0, 0.4892], ["Br", "8c", 0.2362, 0.2362, 0.2499], ["Cl", "2a", 0, 0, 0.0234]], "relaxed_in": "r²SCAN+rVV10", "starting_structure": "a calculated one from the Alexandria database"}, "ground_state": {"method": "r²SCAN+rVV10", "program": "dft", "energy_above_hull_meV_per_atom": 3, "magnetic_order": "antiferromagnetic"}, "notes_on_the_results": {"notes": ["At Ru the calculation gives a contact hyperfine field of size 33.1 T.", "By Löwdin's projections, Ru's d orbitals hold 6.66 electrons, and dxy + dx²−y² − (dxz + dyz)/2 − dz² is +0.68, with z along the axis of Vzz. These counts move charge from anions to cations, so they compare only between sites with like neighbours, and to about 0.03 electron. A positive imbalance makes Vzz more positive, but uneven p orbitals, which aren't counted, often outweigh it.", "The remaining notes are on the crystal's structure and ground state.", "The ground state leaves out spin–orbit coupling, which is strong on Ru, and can change or remove the moments, and with them the order and any gap."]}, "run_times": {"this_property": ["r²SCAN+rVV10 single point with electric field gradients (18 atoms, 64 k-points, spin-polarised): 31 s on 16 vCPUs (Intel Xeon).", "r²SCAN+rVV10 single point (18 atoms, 64 k-points, spin-polarised): 20 s on 16 vCPUs (AMD EPYC).", "Together these used 14 vCPU-minutes."]}}